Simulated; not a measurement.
{"material": "amorphous SiO₂/largely crystalline HfO₂ with an oxide layer of 75% Cs and 25% Ga", "family": "dipole layers between amorphous silica and largely crystalline hafnia", "design": {"dopant": "Ga", "codopant": "Cs", "share": 75}, "added_cations_1e14_per_cm2": {"Cs": 5.44, "Ga": 1.81}, "method": "Learned potentials made this structure. NEP89 quenched the two films, and PET-MAD relaxed them, and then, with every mass set to 25 u, melted the middle of the stack at 5000 K, held it at 3200 K for 4.5 ps, cooled it to 1400 K in 9 ps and then to 100 K, and relaxed it. r²SCAN at 500 eV (PAW, Γ point, dipole correction) then relaxed it for up to 12 steps, towards 0.12 eV/Å. Atoms tagged 0 stayed where the potentials put them, and those tagged 2 moved as one body. The undoped stacks' and crystalline oxides' values were calculated beforehand in the DFT code, with the same PAW files. A threshold shift is the vacuum step of a blank, which is the same stack with a layer of HfO₂, less this stack's.", "check_against_measurements": "This method missed its check: for six elements, differences between mean shifts were 0.32 V off, where 0.25 was allowed and predicting no change gives 0.44. That supports a large change's direction, and not its size. The other quantities are unchecked. No measured shift was compared for Cs. No measured shift was compared for Ga.", "limits": "There is no silicon channel, gate metal or fixed charge, and the layer was put at the interface by hand. The potentials have no explicit long-range electrostatics. PET-MAD's energies favour large dipoles more than r²SCAN's do, so it probably exaggerates differences between layers. The slab's free faces can set its gap. The melt's height is fixed by an assumed volume for each oxide, which the added thickness mostly repeats.", "note": "This is one small glass. Its step scatters from glass to glass by 0.6 to 1.2 V, depending on the layer, so only the mean of many is a prediction. A state's shares are as the DFT code divides it among the atoms, and another division would give other shares.", "zero_of_the_shifts": "The blank only adds HfO₂ to HfO₂, which should shift nothing, yet its vacuum step lies 0.26 ± 0.05 V from that of the stack with no layer, for an unknown cause. So the zero of these shifts is unsure by about that much, and those from the blank were mostly more negative than the measured ones.", "threshold_shift_of_all_cells_V": {"mean": -1.679, "standard_error": 0.126, "cells": 123, "mean_from_the_stack_with_no_layer": -1.419}, "r2SCAN": {"vacuum_step_hafnia_less_silica_eV": -0.511, "slab_gap_eV": 3.478, "highest_filled_state_shares": {"O": 0.93, "Si": 0.0, "Hf": 0.04, "Cs": 0.03, "Ga": 0.0}, "lowest_empty_state_shares": {"O": 0.6, "Si": 0.38, "Hf": 0.0, "Cs": 0.01, "Ga": 0.01}, "threshold_shift_V": -1.329, "largest_force_left_eV_per_angstrom": 0.596, "dopants": {"Cs": {"effective_coordination_number": 5.7, "oxygen_bond_angstrom": 3.134, "share_of_its_oxygens_on_Si": 0.44, "share_of_its_oxygens_on_Hf": 0.6}, "Ga": {"effective_coordination_number": 3.76, "oxygen_bond_angstrom": 1.861, "share_of_its_oxygens_on_Si": 0.25, "share_of_its_oxygens_on_Hf": 0.88}}, "Si_O_Si_bridges": 46, "oxygens_on_one_Si": 4, "O_O_bonds": 0}, "structure_from_the_learned_potentials": {"cell_angstrom": [10.5, 10.5, 30.0], "elements": "O Si O Si O O Si Si O Si O Si O O O O Si O O O O Si Si O O O Si O O O O O Si O O O O Si O O O O Si O O Si Si Si O O O Si O O Si O O O O O O Si Si O O O O O Si Si Si Si O Hf O O Hf O O O Hf Hf O O O Hf O Hf O Hf O O Hf O O O O Hf O O O O O Hf Hf O O Hf Hf O O Hf Hf O Hf O O Hf O O O O O O O O Hf O Hf O Hf O O O O O O Hf O O O Hf Hf Hf Cs Cs Cs O Cs Ga O O Ga O O Cs O Cs", "tags": "00111000011111000101011110011001010101110110101111110011011000000000001111222222211212111121222212111111212122222222212111122221112212121111211111111111111111", "positions_angstrom": [[10.264, 2.8, 5.362], [2.263, 7.018, 6.907], [4.022, 6.999, 10.818], [10.279, 0.67, 12.413], [3.846, 9.251, 9.647], [3.798, 2.827, 8.152], [10.419, 5.594, 7.402], [8.931, 3.667, 5.871], [3.517, 6.931, 5.904], [5.309, 7.619, 11.687], [4.78, 3.093, 10.604], [3.59, 3.369, 9.606], [7.892, 4.193, 11.573], [5.538, 0.585, 10.607], [2.628, 7.058, 8.487], [5.298, 7.05, 7.728], [6.586, 6.3, 8.32], [0.359, 0.328, 10.9], [7.691, 7.498, 8.385], [8.706, 6.46, 10.521], [1.378, 5.684, 6.724], [2.402, 2.247, 12.928], [4.837, 1.68, 11.508], [8.962, 2.514, 9.78], [1.036, 1.462, 13.178], [4.754, 1.205, 6.21], [3.985, 2.627, 6.547], [6.14, 8.566, 10.538], [2.175, 1.054, 16.354], [5.816, 10.239, 8.181], [1.142, 0.468, 5.993], [9.833, 9.961, 13.296], [9.658, 3.0, 8.433], [5.6, 1.889, 12.911], [2.437, 2.69, 5.999], [5.637, 3.809, 14.796], [10.167, 6.987, 8.179], [7.374, 5.628, 11.006], [2.282, 4.119, 9.955], [0.011, 3.869, 11.358], [7.506, 3.908, 5.085], [1.628, 8.518, 10.505], [5.377, 9.736, 9.701], [3.308, 9.922, 7.303], [2.272, 3.784, 12.506], [5.055, 7.336, 6.14], [0.548, 9.565, 9.902], [9.056, 7.46, 9.266], [6.4, 5.51, 9.712], [9.1, 1.843, 12.277], [9.566, 8.867, 9.836], [1.444, 4.64, 11.386], [1.452, 8.335, 6.399], [1.031, 9.946, 8.399], [2.992, 7.865, 9.888], [3.38, 2.286, 14.208], [5.306, 8.948, 5.917], [1.389, 6.16, 11.553], [4.885, 8.355, 13.0], [5.923, 6.235, 5.275], [10.247, 4.506, 8.585], [1.723, 9.815, 6.978], [6.281, 4.722, 5.846], [6.855, 5.044, 7.336], [4.933, 3.802, 5.918], [8.547, 2.899, 7.254], [9.44, 5.187, 6.181], [0.447, 2.175, 7.848], [0.943, 2.064, 6.278], [4.836, 10.209, 6.875], [4.989, 2.395, 14.363], [9.103, 3.119, 11.286], [2.624, 5.052, 19.139], [0.429, 9.346, 19.452], [0.612, 6.424, 24.852], [0.607, 8.866, 24.913], [9.362, 2.478, 24.49], [2.358, 6.473, 22.893], [4.108, 6.423, 24.85], [2.359, 1.226, 22.909], [2.358, 7.719, 24.482], [4.153, 3.79, 19.437], [9.038, 8.401, 20.139], [9.358, 9.198, 23.1], [7.624, 9.137, 17.848], [5.861, 2.478, 24.491], [4.168, 10.461, 21.259], [5.713, 1.424, 20.838], [2.325, 10.088, 19.409], [2.327, 6.196, 20.693], [5.856, 6.477, 22.892], [8.969, 5.943, 18.829], [0.611, 5.06, 23.375], [2.359, 3.944, 23.094], [7.61, 8.866, 24.915], [0.61, 3.622, 24.909], [7.58, 0.341, 21.112], [9.359, 7.722, 24.483], [5.75, 5.522, 19.054], [5.56, 0.494, 19.111], [7.596, 5.648, 21.111], [4.592, 3.232, 17.492], [3.978, 2.544, 21.104], [9.517, 6.534, 20.74], [4.109, 10.312, 23.391], [0.595, 10.461, 21.31], [9.362, 6.474, 22.896], [8.858, 7.65, 17.551], [7.61, 10.314, 23.393], [5.861, 3.948, 23.096], [7.61, 1.18, 24.868], [2.36, 2.476, 24.491], [0.609, 10.312, 23.392], [9.363, 3.944, 23.092], [7.613, 5.06, 23.372], [0.613, 1.179, 24.868], [4.107, 8.864, 24.911], [9.601, 1.542, 20.794], [4.11, 1.178, 24.866], [7.615, 3.651, 17.29], [4.17, 5.229, 21.266], [0.877, 7.529, 20.234], [0.831, 2.46, 20.653], [5.86, 9.202, 23.104], [7.613, 3.623, 24.906], [5.86, 1.23, 22.909], [5.858, 7.72, 24.482], [3.804, 7.554, 20.224], [3.768, 1.112, 17.267], [9.543, 0.36, 19.186], [4.109, 5.06, 23.374], [2.358, 9.198, 23.1], [8.797, 3.166, 20.05], [9.36, 1.225, 22.91], [2.974, 2.095, 18.914], [7.608, 6.425, 24.846], [6.126, 3.141, 19.928], [2.375, 1.259, 20.727], [0.537, 5.275, 21.281], [4.113, 9.584, 17.443], [4.109, 3.621, 24.907], [7.558, 4.368, 19.164], [4.323, 9.359, 19.397], [5.669, 6.619, 20.712], [2.437, 9.269, 14.347], [0.594, 3.622, 17.814], [5.344, 6.686, 16.103], [0.088, 8.613, 17.607], [7.036, 9.648, 14.308], [7.646, 9.611, 19.623], [8.351, 7.183, 15.819], [6.163, 8.464, 20.086], [6.095, 3.213, 16.503], [3.249, 1.417, 11.763], [5.381, 1.465, 15.668], [9.828, 0.636, 16.159], [6.464, 6.452, 12.057], [9.81, 7.021, 13.331]]}, "structure_after_r2SCAN": {"cell_angstrom": [10.5, 10.5, 30.0], "elements": "O Si O Si O O Si Si O Si O Si O O O O Si O O O O Si Si O O O Si O O O O O Si O O O O Si O O O O Si O O Si Si Si O O O Si O O Si O O O O O O Si Si O O O O O Si Si Si Si O Hf O O Hf O O O Hf Hf O O O Hf O Hf O Hf O O Hf O O O O Hf O O O O O Hf Hf O O Hf Hf O O Hf Hf O Hf O O Hf O O O O O O O O Hf O Hf O Hf O O O O O O Hf O O O Hf Hf Hf Cs Cs Cs O Cs Ga O O Ga O O Cs O Cs", "tags": "00111000011111000101011110011001010101110110101111110011011000000000001111222222211212111121222212111111212122222222212111122221112212121111211111111111111111", "positions_angstrom": [[10.264, 2.8, 5.362], [2.263, 7.018, 6.907], [4.098, 6.996, 10.953], [10.58, 0.912, 12.392], [3.837, 9.077, 9.645], [3.798, 2.827, 8.152], [10.419, 5.594, 7.402], [8.931, 3.667, 5.871], [3.517, 6.931, 5.904], [5.381, 7.684, 11.734], [5.179, 3.217, 10.373], [3.755, 3.298, 9.637], [8.015, 4.315, 11.612], [5.493, 0.556, 10.534], [2.628, 7.058, 8.487], [5.298, 7.05, 7.728], [6.586, 6.3, 8.32], [0.433, 0.507, 10.828], [7.691, 7.498, 8.385], [8.77, 6.57, 10.543], [1.378, 5.684, 6.724], [2.661, 2.657, 12.78], [5.098, 1.849, 11.334], [9.042, 2.598, 9.845], [1.392, 1.727, 13.036], [4.754, 1.205, 6.21], [3.985, 2.627, 6.547], [6.184, 8.591, 10.545], [2.675, 1.303, 16.156], [5.816, 10.239, 8.181], [1.142, 0.468, 5.993], [10.176, 10.227, 13.326], [9.658, 3.0, 8.433], [5.877, 1.991, 12.721], [2.437, 2.69, 5.999], [6.147, 3.965, 14.558], [10.167, 6.987, 8.179], [7.447, 5.73, 11.038], [2.433, 4.067, 9.896], [0.111, 4.24, 11.242], [7.506, 3.908, 5.085], [1.656, 8.691, 10.612], [5.317, 9.665, 9.676], [3.308, 9.922, 7.303], [2.336, 4.209, 12.443], [5.055, 7.336, 6.14], [0.585, 9.662, 9.92], [9.07, 7.532, 9.248], [6.485, 5.562, 9.742], [9.433, 2.125, 12.351], [9.604, 8.938, 9.826], [1.607, 4.835, 11.114], [1.452, 8.335, 6.399], [1.031, 9.946, 8.399], [2.875, 7.681, 10.041], [3.755, 2.728, 13.952], [5.306, 8.948, 5.917], [1.71, 6.364, 10.841], [5.026, 8.455, 13.054], [5.923, 6.235, 5.275], [10.247, 4.506, 8.585], [1.723, 9.815, 6.978], [6.281, 4.722, 5.846], [6.855, 5.044, 7.336], [4.933, 3.802, 5.918], [8.547, 2.899, 7.254], [9.44, 5.187, 6.181], [0.447, 2.175, 7.848], [0.943, 2.064, 6.278], [4.836, 10.209, 6.875], [5.363, 2.616, 14.16], [9.272, 3.332, 11.29], [3.215, 5.261, 18.893], [1.033, 9.525, 19.175], [1.199, 6.58, 24.601], [1.194, 9.022, 24.663], [9.949, 2.634, 24.24], [2.945, 6.629, 22.642], [4.695, 6.579, 24.599], [2.946, 1.382, 22.658], [2.945, 7.875, 24.231], [4.724, 3.978, 19.227], [9.628, 8.568, 19.861], [9.945, 9.354, 22.849], [8.213, 9.35, 17.588], [6.448, 2.634, 24.24], [4.748, 10.613, 21.004], [6.29, 1.588, 20.59], [2.922, 10.306, 19.118], [2.906, 6.388, 20.451], [6.443, 6.633, 22.642], [9.539, 6.106, 18.57], [1.198, 5.216, 23.124], [2.946, 4.1, 22.843], [8.197, 9.022, 24.664], [1.196, 3.778, 24.659], [8.159, 0.49, 20.851], [9.946, 7.878, 24.233], [6.338, 5.691, 18.801], [6.092, 0.68, 18.85], [8.181, 5.801, 20.854], [5.118, 3.417, 17.268], [4.569, 2.704, 20.876], [10.105, 6.695, 20.488], [4.696, 10.468, 23.14], [1.191, 10.606, 21.05], [9.949, 6.63, 22.646], [9.419, 7.823, 17.311], [8.197, 10.47, 23.143], [6.448, 4.104, 22.845], [8.198, 1.336, 24.617], [2.947, 2.631, 24.241], [1.196, 10.468, 23.141], [9.95, 4.1, 22.841], [8.2, 5.216, 23.122], [1.2, 1.334, 24.617], [4.694, 9.02, 24.661], [10.189, 1.706, 20.552], [4.698, 1.334, 24.616], [8.143, 3.76, 17.031], [4.756, 5.391, 21.012], [1.458, 7.707, 19.97], [1.402, 2.633, 20.469], [6.447, 9.358, 22.853], [8.2, 3.779, 24.655], [6.447, 1.386, 22.658], [6.446, 7.876, 24.231], [4.396, 7.729, 19.997], [4.25, 1.289, 17.104], [10.17, 0.544, 18.933], [4.696, 5.216, 23.124], [2.945, 9.354, 22.85], [9.371, 3.309, 19.774], [9.947, 1.38, 22.66], [3.494, 2.337, 18.712], [8.194, 6.581, 24.595], [6.703, 3.305, 19.682], [2.949, 1.435, 20.499], [1.122, 5.453, 21.024], [4.641, 9.742, 17.187], [4.696, 3.777, 24.657], [8.131, 4.518, 18.903], [4.904, 9.514, 19.144], [6.254, 6.775, 20.465], [2.664, 9.323, 14.748], [1.211, 3.838, 17.579], [5.84, 6.835, 15.753], [0.672, 8.757, 17.339], [7.331, 9.835, 14.105], [8.223, 9.763, 19.38], [8.932, 7.351, 15.579], [6.753, 8.618, 19.821], [6.598, 3.367, 16.269], [3.438, 1.956, 11.461], [5.716, 1.643, 15.427], [10.054, 0.998, 16.059], [6.548, 6.526, 12.108], [10.294, 7.313, 13.081]]}, "run_times": ["melt and quench of 2 cells with the learned potential PET-MAD, 64 runs (158 atoms): 3,193 to 6,081 s each on 4 vCPUs (AMD EPYC).", "r²SCAN relaxation, 125 runs (158 atoms): 126 to 1,366 s each on 16 vCPUs (AMD EPYC, Intel Xeon).", "HSE06 single point, 4 runs (158 atoms): 643 to 978 s each on 16 vCPUs (AMD EPYC, Intel Xeon)."]}